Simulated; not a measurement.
{"formula": "Mn3O4", "space_group": "I4_1/amd", "property": "the optical frequencies, with the atoms that move in each", "method": {"name": "lattice dynamics at Γ, starting from the crystal as relaxed in r²SCAN", "program": "our DFT code", "run_in": "r²SCAN", "as_run": ["Our DFT code calculated the vibrations at Γ from displacements in r²SCAN, for the relaxed crystal, in its magnetic order and averaged over that order's domains."], "in_general": "The harmonic frequencies at the zone centre of the primitive cell are calculated in the ground state's own method and magnetic order, for a metal or an insulator. They leave out the longitudinal shift, anharmonicity and the rest of the zone, so they can't show that a crystal is stable. Against 15 or more crystals' measurements, r²SCAN's and HSE06's highest frequency was typically 2 or 3% off, more if soft. Our DFT code gives the force constants, or VASP the forces on displaced atoms, from which our own scripts take them. The scripts impose the crystal's symmetry and the acoustic sum rule, and find the modes."}, "notes": ["Our DFT code calculated the vibrations at Γ from displacements in r²SCAN, for the relaxed crystal, in its magnetic order and averaged over that order's domains."], "structure": {"origin_choice": 2, "cell": {"a": 5.745, "c": 9.432}, "sites": [["Mn", "4a", 0, 0.75, 0.125], ["Mn", "8d", 0, 0, 0.5], ["O", "16h", 0, 0.0269, 0.2569]], "relaxed_in": "r²SCAN", "starting_structure": "a measured one from the Crystallography Open Database"}, "values": {"lowest_optical_vibration_at_Γ_in_cm⁻¹": 120, "highest_vibration_at_Γ_without_the_longitudinal_shift_in_cm⁻¹": 629}, "notes_on_the_results": {"notes": ["Optical vibrations at Γ in cm⁻¹, each with the element that has the largest share of its kinetic energy: 120 (×2, 82% Mn), 159 (×2, 93% Mn), 165 (×2, 84% Mn), 173 (78% Mn), 182 (95% Mn), 190 (95% Mn), 217 (81% Mn), 232 (×2, 51% O), 267 (90% Mn), 276 (71% O), 286 (×2, 90% O), 307 (100% O), 358 (80% O), 365 (×2, 57% O), 369 (51% O), 370 (100% O), 384 (85% Mn), 388 (100% O), 448 (56% O), 460 (81% O), 478 (×2, 94% O), 480 (×2, 67% O), 510 (90% O), 561 (×2, 100% O), 584 (81% O), 590 (×2, 72% O), 605 (98% O), 622 (88% O), 629 (100% O). In a polar crystal these are the transverse frequencies.", "Each element's frequency in cm⁻¹, if one of its atoms moved in every primitive cell, all in step, with the other atoms held, as a root mean square over sites and directions: Mn 277 and O 446. The root mean square of all the frequencies at Γ, with the three acoustic ones as zero, is 383 cm⁻¹."]}, "run_times": {"this_calculation": ["Our DFT code, r²SCAN finite-difference Γ-point phonons with their ground state (14 atoms, 144 k-points, spin-polarised): 39 min on 16 vCPUs (Intel Xeon)."]}}